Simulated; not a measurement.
{"formula": "Ac4IrBr5", "space_group": "Immm", "property": "Mössbauer parameters", "of": {"nucleus": "193Ir"}, "method": {"name": "r²SCAN+rVV10", "program": "dft", "known_error": "These runs use's own PAW data, which differ from the ground state's."}, "notes": ["Spin–orbit coupling is left out, which can move the gradients at and beside Ir. In our tests it moved some heavy elements' by next to nothing, and Bi's in Bi₂Se₃ by over half."], "structure": {"cell": {"a": 4.255, "b": 8.924, "c": 18.273}, "sites": [["Ac", "4g", 0, 0.2807, 0], ["Ac", "4i", 0, 0, 0.3297], ["Ir", "2c", 0.5, 0.5, 0], ["Br", "2b", 0, 0.5, 0.5], ["Br", "8l", 0, 0.2196, 0.1721]], "relaxed_in": "r²SCAN+rVV10", "starting_structure": "a calculated one from the Alexandria database"}, "values": {"sites": {"Ir": {"isomer_shift_mm_per_s": 3.15, "quadrupole_splitting_mm_per_s": -7.12, "Vzz_1e21_V_per_m2": -44.3, "asymmetry": 0.51, "Vzz_axis": "along c (towards a neighbouring Ac)"}}}, "ground_state": {"method": "r²SCAN+rVV10", "program": "dft", "energy_above_hull_meV_per_atom": 55, "magnetic_order": "none"}, "notes_on_the_results": {"notes": ["The parameters are for atoms at rest. Velocities are for the γ ray of 73 keV. The splitting has the sign of eQVzz, for the ground level's tabulated quadrupole moment Q of +751 mb (Stone, IAEA, INDC(NDS)-0833, 2021).", "By Löwdin's projections in the DFT code, Ir's d orbitals hold 7.95 electrons, and dxy + dx²−y² − (dxz + dyz)/2 − dz² is +0.08, with z along the axis of Vzz. These counts move charge from anions to cations, so they compare only between sites with like neighbours, and to about 0.03 electron. A positive imbalance makes Vzz more positive, but uneven p orbitals, which aren't counted, often outweigh it.", "The isomer shift is against Ir metal, from the density at the nucleus by a straight line that is fitted to the measured shifts of 7 sites. So few sites make the known error itself unsure, and five of them are complex ions, which we calculated in salts of our own choice.", "The remaining notes are on the crystal's structure and ground state.", "The crystal's relaxation began in space group C2/m with 10 atoms in the primitive cell, and ended within 0.03 Å of the higher symmetry of space group Immm."]}, "run_times": {"this_property": ["r²SCAN+rVV10 single point with electric field gradients (10 atoms, 1,323 k-points): 81 s on 16 vCPUs (Intel Xeon).", "r²SCAN+rVV10 single point with electric field gradients on a coarser k-mesh as a check (10 atoms, 648 k-points): 2.0 min on 4 vCPUs (Intel Xeon).", "r²SCAN+rVV10 single point (10 atoms, 288 k-points): 17 s on 16 vCPUs (AMD EPYC).", "Together these used 34 vCPU-minutes."]}}